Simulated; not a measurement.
{"formula": "BaLaPd8B2", "space_group": "P6/mmm", "property": "Bader charges", "method": {"name": "r²SCAN, with Bader's analysis of the density", "program": "our DFT code", "known_error": "In our tests on over 100 crystals, our DFT code's and VASP's mean charges of an element differed by 0.01 e in the median, and by about 0.3 e at most, in perchlorates, where our DFT code's match a calculation with all the electrons."}, "notes": ["A Bader charge is not an oxidation state: in a salt it's usually smaller, and in an alloy it also counts how the atoms share the space.", "Our own script averages the atoms' charges, and gives any maximum of the density on a bond between two like atoms of a non-metal or metalloid to those atoms.", "Electrons between the atoms, as in an electride, count as an atom's unless the density has a maximum there."], "structure": {"cell": {"a": 5.55, "c": 7.627}, "sites": [["Ba", "1a", 0, 0, 0], ["La", "1b", 0, 0, 0.5], ["Pd", "2c", "1/3", "2/3", 0], ["Pd", "6i", 0.5, 0, 0.3062], ["B", "2d", "1/3", "2/3", 0.5]], "relaxed_in": "r²SCAN", "starting_structure": "a calculated one, made by putting other elements into a structure from the Materials Project or the Crystallography Open Database and relaxing it with the learned potential PET-OMat"}, "values": {"mean_charges_e": {"Ba": 1.24, "La": 1.67, "Pd": -0.39, "B": 0.09}, "mean_basin_volumes_Å3": {"Ba": 23.9, "La": 19.9, "Pd": 18.1, "B": 7.3}}, "ground_state": {"method": "r²SCAN", "program": "our DFT code", "energy_above_hull_meV_per_atom": 4, "magnetic_order": "none"}, "run_times": {"this_property": ["Our DFT code, r²SCAN single point with Bader charges (12 atoms, 567 k-points): 25 s on 4 vCPUs (AMD EPYC)."]}}